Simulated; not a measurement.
{"formula": "TiPd5In4", "space_group": "P4/mmm", "property": "Bader charges", "method": {"name": "r²SCAN, with Bader's analysis of the density", "program": "our DFT code", "known_error": "In our tests on over 100 crystals, our DFT code's and VASP's mean charges of an element differed by 0.01 e in the median, and by about 0.3 e at most, in perchlorates, where our DFT code's match a calculation with all the electrons."}, "notes": ["Sites are numbered by element in the order of the structure's list, and are given only where an element's atoms differ by 0.05 e or more.", "A Bader charge is not an oxidation state: in a salt it's usually smaller, and in an alloy it also counts how the atoms share the space.", "Our own script averages the atoms' charges, and gives any maximum of the density on a bond between two like atoms of a non-metal or metalloid to those atoms.", "Electrons between the atoms, as in an electride, count as an atom's unless the density has a maximum there."], "structure": {"cell": {"a": 3.267, "c": 16.044}, "sites": [["Ti", "1a", 0, 0, 0], ["Pd", "1d", 0.5, 0.5, 0.5], ["Pd", "2h", 0.5, 0.5, 0.087], ["Pd", "2h", 0.5, 0.5, 0.2978], ["In", "2g", 0, 0, 0.1933], ["In", "2g", 0, 0, 0.3979]], "relaxed_in": "r²SCAN", "starting_structure": "a calculated one from the Alexandria database"}, "values": {"mean_charges_e": {"Ti": 1.54, "Pd": -0.76, "In": 0.56}, "charges_of_unlike_sites_e": {"Pd1": -0.61, "Pd2": -0.96, "Pd3": -0.62, "In1": 0.5, "In2": 0.62}, "mean_basin_volumes_Å3": {"Ti": 9.8, "Pd": 18.9, "In": 16.7}}, "ground_state": {"method": "r²SCAN", "program": "our DFT code", "energy_above_hull_meV_per_atom": 14, "magnetic_order": "none"}, "run_times": {"this_property": ["Our DFT code, r²SCAN single point with Bader charges (10 atoms, 484 k-points): 26 s on 4 vCPUs (AMD EPYC)."]}}